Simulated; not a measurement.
{"formula": "CrCoP", "space_group": "Pnma", "property": "plasma frequency and Fermi velocity", "method": {"name": "r²SCAN", "program": "The DFT code and BoltzTraP2 26.3.1", "known_error": "In our tests on 28 metals, its plasma frequencies missed the measured ones by 13% in the median and were mostly too high, most of all in the magnets Fe and FeSn, at 1.7 and 2.6 times the measured."}, "notes": ["BoltzTraP2 interpolated the bands from 1055 irreducible k-points. The sums over the Fermi surface are at 300 K, without spin–orbit coupling. The plasma frequency is Drude's, unscreened. All electrons are taken to have one mean free path λ, which isn't calculated. Correlations that make electrons heavier are left out.", "These are the figures of the magnetic order that is given, and can change much with that order.", "The remaining notes are on the crystal's structure and ground state.", "r²SCAN can give a metal moments that are too large, or that the real one lacks, and can choose the wrong order.", "r²SCAN's large moments on Cr made several metals' volumes over 5% too large in our tests."], "caution": "The crystal's structure or ground state is in some doubt; see the notes after the results.", "values": {"plasma_frequency_eV": 1.63, "rms_fermi_velocity_1e5_m_per_s": 1.58, "resistivity_times_mean_free_path_1e-16_ohm_m2": 31.8, "lowest_plasma_frequency_eV": 1.01, "highest_plasma_frequency_eV": 2.31, "resistivity_times_mean_free_path_along_best_axis_1e-16_ohm_m2": 17.0, "resistivity_times_mean_free_path_along_worst_axis_1e-16_ohm_m2": 69.0, "spin_polarisation_of_current_percent": -7}, "structure": {"cell": {"a": 5.872, "b": 3.519, "c": 6.667}, "sites": [["Cr", "4c", 0.0258, 0.25, 0.1698], ["Co", "4c", 0.1441, 0.25, 0.5659], ["P", "4c", 0.2714, 0.25, 0.8757]], "relaxed_in": "r²SCAN", "starting_structure": "a calculated one from the Materials Project"}, "ground_state": {"method": "r²SCAN", "program": "dft", "energy_above_hull_meV_per_atom": 0, "magnetic_order": "ferrimagnetic", "kind_of_order_is_decided_in_this_method": false}, "notes_on_the_results": {"notes": ["The plasma frequency is 2.31 eV along b, 1.29 along a and 1.01 along c, with a root mean square of 1.63.", "The resistivity times λ is 17.0 × 10⁻¹⁶ Ω m² along b, 47.7 along a and 69.0 along c, with a harmonic mean of 31.8.", "The mean plasma frequency is 1.11 eV for the majority spin and 1.20 eV for the minority spin, which add in squares. In these sums the two spins have 0.25 and 0.22 states per eV and atom, with root-mean-square velocities of 1.48 and 1.69 × 10⁵ m/s. With one relaxation time, the current's spin polarisation is 7%, in favour of the minority spin.", "The remaining notes are on the crystal's structure and ground state.", "The magnetic order is undecided, since the lowest states are too close to rank with confidence.", "In its magnetic order, a distortion strains the crystal by up to 0.4% and shifts atoms by up to 0.06 Å, which is averaged out in the structure that is given."]}, "run_times": {"this_property": ["r²SCAN single point with band energies, 6 runs (12 atoms, 600 k-points, spin-polarised): from 2.4 min to 4.7 min (both of those: bands at 320 k-points) on 16 vCPUs, summing to 21 min.", "BoltzTraP2, band interpolation and Boltzmann transport, 3 runs (12 atoms, 11 bands): from 4 s (154 irreducible k-points) to 9 s (1,055 irreducible k-points) on 4 vCPUs (AMD EPYC), summing to 17 s.", "Together these used 5.6 vCPU-hours."]}}